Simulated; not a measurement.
{"formula": "CsEuF3", "space_group": "Pm-3m", "property": "magnetic ground state among collinear orders", "method": {"name": "r²SCAN", "program": "dft", "known_error": "On compounds whose moments are Eu's in our tests, it told rightly whether a magnet has a net moment or is an antiferromagnet in 40 of 65, gave a net moment to 25 of the 51 antiferromagnets, and gave moments to all 6 that have no magnetic order. Its competing phases and elements may have used one too. Put on one zero, their energies agreed within 0.13 meV per atom in nine of ten, but about one magnetic run in fifty ended in another state."}, "notes": ["The moments are spins alone, and a site's is that within a sphere whose radius is about 0.4 of its atom's shortest bond.", "The polarisation is averaged over about 0.1 eV.", "r²SCAN can make the volume of a compound of divalent Eu 5% too small.", "r²SCAN can choose the wrong magnetic order in a metal."], "caution": "Some of these results are doubtful; see the notes after them.", "values": {"magnetic_order": "ferromagnetic", "kind_of_order_is_decided_in_this_method": false, "net_moment_μB_per_formula_unit": 7.0, "magnetisation_T": 0.75, "site_moments_μB": {"Eu": 6.72}, "spin_polarisation_at_fermi_level_percent": 91, "list_of_orders": [{"order": "parallel spins", "energy_meV_per_magnetic_atom": 0}, {"order": "spins opposed in 1/3 of the Eu–Eu pairs at 4.78 Å", "energy_meV_per_magnetic_atom": 1.2}, {"order": "spins opposed in 2/3 of the Eu–Eu pairs at 4.78 Å", "energy_meV_per_magnetic_atom": 2.0}, {"order": "spins opposed in all of the Eu–Eu pairs at 4.78 Å", "energy_meV_per_magnetic_atom": 3.3}]}, "structure": {"cell": {"a": 4.778}, "sites": [["Cs", "1a", 0, 0, 0], ["Eu", "1b", 0.5, 0.5, 0.5], ["F", "3c", 0, 0.5, 0.5]], "relaxed_in": "r²SCAN", "starting_structure": "a calculated one from the Materials Project"}, "ground_state": {"method": "r²SCAN", "program": "dft", "energy_above_hull_meV_per_atom": 19}, "notes_on_the_results": {"notes": ["By their coarse meshes of k-points, the list's energies can be several meV off.", "The magnetic order is undecided, since the lowest states are too close to rank with confidence. One of them has opposed spins and no net moment, and the values are for another. The pairs that F bridges at over 140° are Eu–F–Eu at 4.78 Å (180°).", "This is the lowest state found from eight collinear starts. The list's distances and energies, per Eu, are from rougher runs with fewer k-points, on the structure relaxed from parallel spins. With the full k-points, and relaxed only where that promised a gain, the best other state lies 1.6 meV per Eu higher.", "It isn't a half-metal: the minority spin has a gap of 7.14 eV, but the Fermi level lies 0.07 eV above it. r²SCAN puts europium's filled 4f states too high, which often closes a gap, and then makes its magnetic order and spin polarisation unreliable. In that functional the crystal's electrons nearly fill whole bands, so the real one may well be a semiconductor."]}}